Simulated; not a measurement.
{"formula": "Gd2ZnO4", "space_group": "C2/m", "property": "surface energy and band edges", "of": {"face": "(3 1 1)", "termination": "Gd2ZnO, with 3 O at 0.21 Å beneath it as cut"}, "method": {"name": "r²SCAN on a slab, with HSE06 for the band edges that are marked so", "program": "dft", "known_error": "Magnets with a gap are untested, and on ten faces of other crystals ionisation energies were on average 0.8 eV too low in r²SCAN and 0.4 eV off in HSE06, and up to 1.7 and 1.1 too low."}, "notes": ["The slab was started in the crystal's magnetic order, and no other was tried at the face.", "The band edges are the crystal's own, and leave out the face's states in the gap.", "The moments are sizes, for each element's outermost atoms, however deep those lie. Each is within a sphere whose radius is about 0.4 of its atom's shortest bond, so a change in that bond at the face changes the value by that alone.", "The cut breaks 13.4 Gd–O (2.26 to 2.53 Å) and 2.2 Zn–O (2.30 Å) bonds per nm², for the two new faces together.", "The slab's atoms weren't shaken in DFT, so any distortion that orders the orbitals at the face may have been missed. In our tests with a U on six faces whose ions have a choice of orbitals, shaking lowered two surface energies, by 12 and 23%.", "The slab is bare and stoichiometric. A learned potential (PET-OMat, with Tb for Gd) chose its cut and starting positions, from which r²SCAN relaxed it, with its middle held. A reconstruction may have been missed.", "The remaining notes are on the crystal's structure and ground state.", "The gap in r²SCAN is typically 20 to 30% too narrow, by our tests.", "r²SCAN can choose the wrong magnetic order, or give one to a crystal that really has none."], "caution": "The crystal's structure or ground state is in some doubt; see the notes after the results.", "structure": {"cell": {"a": 13.507, "b": 3.605, "c": 9.823, "beta": 120.53}, "sites": [["Gd", "4i", 0.1136, 0, 0.4515], ["Gd", "4i", 0.3444, 0, 0.1867], ["Zn", "4i", 0.3458, 0, 0.7865], ["O", "4i", 0.0796, 0, 0.6546], ["O", "4i", 0.2551, 0, 0.3655], ["O", "4i", 0.2966, 0, 0.9298], ["O", "4i", 0.4525, 0, 0.7212]], "relaxed_in": "r²SCAN", "starting_structure": "a guess, made by putting other elements into another crystal's structure, and relaxing or resizing it with learned potentials", "slab": {"atoms": 224, "thickness_A": 18.4, "surface_cell": {"a": 10.46, "b": 17.3, "gamma": 99.0}}}, "values": {"surface_energy_J_per_m2": 0.93, "ionisation_energy_eV": 5.09, "electron_affinity_eV": 1.64, "ionisation_energy_hse06_eV": 5.78, "electron_affinity_hse06_eV": 1.2, "gap_at_face_eV": 3.31, "filled_surface_states_above_valence_top_eV": 0.14, "tensile_surface_stress_averaged_over_directions_N_per_m": 0.4, "outer_atoms_move_out_from_slab_middle_A": {"Zn": -0.4, "O": -0.08, "Gd": -0.25}, "moment_within_spheres_of_topmost_atoms_μB": {"Gd": 6.81}, "their_moment_within_spheres_in_the_crystal_μB": {"Gd": 6.84}}, "ground_state": {"method": "r²SCAN", "program": "dft", "energy_above_hull_meV_per_atom": 53, "magnetic_order": "antiferromagnetic", "kind_of_order_is_decided_in_this_method": false}, "notes_on_the_results": {"notes": ["Another cut of this face gives 0.87 J/m².", "The remaining notes are on the crystal's structure and ground state.", "The magnetic order is undecided, since the lowest states are too close to rank with confidence."]}, "run_times": {"this_property": ["The learned potential PET-OMat, first guess at the structure, which DFT may not use (28 atoms): 16 s on 4 vCPUs (AMD EPYC).", "The learned potential PET-OMat, screening and relaxations of candidate slabs, 5 runs: from 13 s (at most 96 atoms) to 5.3 min (at most 194 atoms, 9 faces) on 16 vCPUs, summing to 12 min.", "r²SCAN relaxation in a fixed cell, 8 runs (spin-polarised, cell with vacuum): from 38 s (28 atoms, 10 k-points, 6 steps) to 8.1 min (224 atoms, 2 k-points, 5 steps) on 16 vCPUs, summing to 28 min.", "r²SCAN single point, 14 runs (spin-polarised): from 7 s (28 atoms, 54 k-points) to 11 min (224 atoms, 4 k-points, cell with vacuum) on 16 vCPUs, summing to 34 min.", "r²SCAN single point (28 atoms, 8 k-points, spin-polarised, cell with vacuum): 28 s on 4 vCPUs (AMD EPYC).", "r²SCAN single point with band energies, 4 runs (spin-polarised, cell with vacuum): from 2.9 min (56 atoms, 18 k-points, bands at 21 k-points) to 34 min (224 atoms, 4 k-points, bands at 14 k-points) on 16 vCPUs, summing to 51 min.", "r²SCAN single point with band energies (28 atoms, 18 k-points, bands at 1 k-point, spin-polarised): 28 s on 4 vCPUs (Intel Xeon).", "HSE06 single point, 4 runs (spin-polarised): from 25 s (28 atoms, 18 k-points) to 16 min (140 atoms, 2 k-points, cell with vacuum) on 16 vCPUs, summing to 24 min.", "HSE06 single point, out of memory (140 atoms, 2 k-points, spin-polarised, cell with vacuum): 20 s on 16 vCPUs (AMD EPYC).", "Together these used 40 vCPU-hours.", "These runs were for 4 cuts of its faces together."]}}